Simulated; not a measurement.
{"formula": "CoO", "space_group": "Fm-3m", "property": "the electronic and static permittivities, Born charges and optical vibrations at Γ", "method": {"name": "the dielectric response, starting from the crystal as relaxed in r²SCAN+rVV10", "program": "our DFT code", "run_in": "PBEsol+U", "as_run": ["Perturbation theory here doesn't take r²SCAN+rVV10 with spin, so the crystal was relaxed again in PBEsol+U, with a U of 3.32 eV on Co. Its cell is then 1.4% larger, and its gap on the k-mesh is 2.19 eV."], "in_general": "Perturbation theory gives the electronic permittivity and Born charges, without dispersion corrections. Where it can't take the ground state's functional, the crystal is relaxed in another. Harmonic vibrations give the ions' part. Against measurements, r²SCAN's electronic permittivity was typically 5% off (HSE06's 2%), at worst 31% high or 66% low, and the top frequency 3%. Across 120 crystals, r²SCAN's static permittivity was typically 4% off below 20, and 21% above. Our DFT code gives the electrons' response and force constants. A repeat uses VASP. Our own scripts take slopes where VASP gives only forces or Berry phases, impose symmetry and sum rules, find the modes, and apply Gonze and Lee's formulas.", "caveats": ["In our tests on other crystals, without a U, PBEsol's electronic permittivity was typically 10% above measurement, and more at narrow gaps."]}, "notes": ["Our DFT code calculated the response to a field and the vibrations at Γ by perturbation theory in PBEsol+U, for the relaxed crystal, in its magnetic order and averaged over that order's domains."], "structure": {"cell": {"a": 4.216}, "sites": [["Co", "4a", 0, 0, 0], ["O", "4b", 0.5, 0.5, 0.5]], "relaxed_in": "r²SCAN+rVV10", "starting_structure": "a measured one from the Crystallography Open Database"}, "values": {"electronic_permittivity": 6.57, "static_permittivity": 15.5, "refractive_index": 2.563, "birefringence": 0, "lowest_optical_vibration_at_Γ_in_cm⁻¹": 345, "highest_vibration_at_Γ_without_the_longitudinal_shift_in_cm⁻¹": 345, "highest_vibration_at_Γ_with_the_longitudinal_shift_in_cm⁻¹": 530}, "notes_on_the_results": {"notes": ["Perturbation theory here doesn't take r²SCAN+rVV10 with spin, so the crystal was relaxed again in PBEsol+U, with a U of 3.32 eV on Co. Its cell is then 1.4% larger, and its gap on the k-mesh is 2.19 eV. In our tests on other crystals, without a U, PBEsol's electronic permittivity was typically 10% above measurement, and more at narrow gaps.", "Electronic permittivity ε∞, with the ions held: 6.57. Well below the gap and above the vibrations, the mean gives a refractive index of 2.563.", "Born charges in e, as means over directions: Co +2.27, O −2.27.", "Static permittivity, with the ions free and the cell held: 15.5. The ions' part comes from the vibration at 345 cm⁻¹, whose kinetic energy is 79% O and 21% Co.", "Optical vibrations at Γ, without the longitudinal shift, in cm⁻¹: 345* (×3). Those marked * are infrared-active. With the field that a long polar wave brings, the highest frequency in any direction is 530 cm⁻¹."]}, "run_times": {"this_calculation": ["Our DFT code, PBEsol+U single point, 6 runs (4 atoms, spin-polarised): from 3 s (196 k-points, light settings) to 10 s (1,323 k-points) on 4 vCPUs (Intel Xeon), summing to 33 s.", "Our DFT code, PBEsol+U search for the lowest filling of the orbitals, 2 runs (4 atoms, 64 k-points, spin-polarised, light settings): 3 to 8 s each on 4 vCPUs (Intel Xeon).", "Our DFT code, PBEsol+U relaxation (4 atoms, 256 k-points, spin-polarised, 6 steps): 19 s on 4 vCPUs (Intel Xeon).", "Our DFT code, PBEsol+U single point with band energies, 3 runs (4 atoms, 1,323 k-points, spin-polarised): from 9 s (bands at 17 k-points) to 15 s (bands at 156 k-points) on 4 vCPUs (Intel Xeon), summing to 34 s.", "Our DFT code, PBEsol+U DFPT Γ-point phonons, permittivity and Born charges with their ground state (4 atoms, 392 k-points, 392-point k-mesh for the field's response in a reduced basis, spin-polarised): 5.3 min on 4 vCPUs (Intel Xeon).", "Together these used 28 vCPU-minutes."]}}